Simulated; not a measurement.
{"formula": "Ni4Cu3In", "space_group": "Pmma", "property": "electric field gradients and quadrupole couplings", "method": {"name": "r²SCAN", "program": "our DFT code", "known_error": "In our tests on 74 crystals, none a known magnet or with a U, 83 quadrupole couplings lay typically 10% from the measured ones, but small ones can be far off, and in four salts with nearly degenerate d orbitals Fe's Mössbauer splittings were mostly 1.6 to 3 times too large."}, "notes": ["The gradients are for atoms at rest. Vzz is the tensor's principal value of largest size. A coupling is the size of eQVzz/h, for the isotope's tabulated quadrupole moment Q (Stone, IAEA, INDC(NDS)-0833, 2021). A site's number counts its element's sites in the structure's order.", "Spin–orbit coupling is left out, which can move the gradients at and beside In. In our tests it moved some heavy elements' by next to nothing, and Bi's in Bi₂Se₃ by over half.", "The gradients are those of the magnetic state, whose order, uneven filling of the orbitals or slight distortion can give a site a gradient or an asymmetry that the structure's symmetry forbids. Where it makes a site's atoms differ, the largest is given. An NQR line leaves out the hyperfine field of that order, which would split it."], "caution": "Some of these results are doubtful; see the notes after them.", "values": {"sites": {"Ni1": {"Vzz_1e21_V_per_m2": 0.98, "asymmetry": 0.0, "isotope": "61Ni", "quadrupole_coupling_size_MHz": 3.83, "highest_NQR_line_MHz": 1.92}, "Ni2": {"Vzz_1e21_V_per_m2": -0.94, "asymmetry": 0.46, "isotope": "61Ni", "quadrupole_coupling_size_MHz": 3.7, "highest_NQR_line_MHz": 1.91}, "Cu1": {"Vzz_1e21_V_per_m2": 1.74, "asymmetry": 0.39, "Vzz_axis": "along b (towards a neighbouring In)", "isotope": "63Cu", "quadrupole_coupling_size_MHz": 9.24, "highest_NQR_line_MHz": 4.74}, "Cu2": {"Vzz_1e21_V_per_m2": 0.34, "asymmetry": 0.81, "Vzz_axis": "along a", "isotope": "63Cu", "quadrupole_coupling_size_MHz": 1.8, "highest_NQR_line_MHz": 0.993}, "Cu3": {"Vzz_1e21_V_per_m2": -1.3, "asymmetry": 0.38, "Vzz_axis": "along b (towards a neighbouring Cu)", "isotope": "63Cu", "quadrupole_coupling_size_MHz": 6.9, "highest_NQR_line_MHz": 3.53}, "In": {"Vzz_1e21_V_per_m2": -2.26, "asymmetry": 0.96, "isotope": "115In", "quadrupole_coupling_size_MHz": 42.2, "highest_NQR_line_MHz": 6.46}}}, "structure": {"cell": {"a": 8.264, "b": 5.349, "c": 4.316}, "sites": [["Ni", "4g", 0, 0.2332, 0], ["Ni", "4k", 0.25, 0.2313, 0.355], ["Cu", "2c", 0, 0, 0.5], ["Cu", "2e", 0.25, 0, 0.8558], ["Cu", "2f", 0.25, 0.5, 0.8952], ["In", "2d", 0, 0.5, 0.5]], "relaxed_in": "r²SCAN", "starting_structure": "a calculated one from the Alexandria database"}, "ground_state": {"method": "r²SCAN", "program": "our DFT code", "energy_above_hull_meV_per_atom": 83, "magnetic_order": "ferromagnetic", "kind_of_order_is_decided_in_this_method": false}, "notes_on_the_results": {"notes": ["At Cu2, a coarser mesh of k-points changes the gradient by 7%.", "By Löwdin's projections, Cu1's d orbitals hold 9.74 electrons, and dxy + dx²−y² − (dxz + dyz)/2 − dz² is +0.02, with z along the axis of Vzz; Cu2's d orbitals hold 9.75 electrons, and dxy + dx²−y² − (dxz + dyz)/2 − dz² is +0.01, with z along the axis of Vzz; Cu3's d orbitals hold 9.75 electrons, and dxy + dx²−y² − (dxz + dyz)/2 − dz² is −0.02, with z along the axis of Vzz. These counts move charge from anions to cations, so they compare only between sites with like neighbours, and to about 0.03 electron. A positive imbalance makes Vzz more positive, but uneven p orbitals, which aren't counted, often outweigh it.", "The gradient at Ni1 and Ni2 is less sure than the known error says. In our repeats of gradients over 0.3 × 10²¹ V/m² that passed our other checks, our DFT code's and VASP's sizes differed by over a quarter at 17 of 48 sites of Ni and 12 of 44 of Ir, against 4% of all others.", "At Ni1, Ni2 and In, a coarser mesh of k-points may change the gradient by up to a quarter, or by 0.04 × 10²¹ V/m² where it is small.", "Where the asymmetry is near 1, Vzz's sign and axis say little.", "The remaining notes are on the crystal's structure and ground state.", "The magnetic order is undecided, since the lowest states are too close to rank with confidence. DFT often gives a metal weak moments that the real one lacks, so this one's may not be real."]}, "run_times": {"this_property": ["Our DFT code, r²SCAN single point with electric field gradients, 2 runs (16 atoms, spin-polarised): 2.7 min (480 k-points) and 3.5 min (990 k-points) on 16 vCPUs (Intel Xeon).", "Our DFT code, r²SCAN single point (16 atoms, 480 k-points, spin-polarised): 3.4 min on 16 vCPUs (Intel Xeon).", "Together these used 2.6 vCPU-hours."]}}